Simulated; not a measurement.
{"formula": "Sr2FeNbO6", "space_group": "P2_1/c", "property": "band gap and magnetic moments under pressure", "method": {"name": "r²SCAN+U (U = 2.5 eV on Fe), from cells of slightly less and more volume with the shape and atoms relaxed, at 0 K", "program": "dft", "known_error": "In our tests of r²SCAN on nine mostly stiff crystals without moments, the gap's dE/d ln V was on average 1.0 eV from the measured one and its dE/dP 7 meV per GPa, though a soft crystal's error per GPa can be many times that, and those tests say nothing of a magnet's slopes."}, "notes": ["The remaining notes are on the crystal's structure and ground state.", "In our tests on oxides, the gap in r²SCAN with a U missed measured ones by 0.5 eV on average, and was about as often too wide as too narrow.", "r²SCAN+U can choose the wrong magnetic order, or give one to a crystal that really has none."], "caution": "Some of these results are doubtful; see the notes after them.", "values": {"gap_slope_with_pressure_meV_per_GPa": null, "gap_slope_with_log_volume_eV": null, "least_direct_gap_slope_with_log_volume_eV": null, "log_moment_slope_with_log_volume": 0.04, "hydrostatic_bulk_modulus_GPa": 171}, "structure": {"cell": {"a": 5.633, "b": 5.612, "c": 9.724, "beta": 125.4}, "sites": [["Sr", "4e", 0.2472, 0.0096, 0.7497], ["Fe", "2a", 0, 0, 0], ["Nb", "2d", 0.5, 0, 0.5], ["O", "4e", 0.2128, 0.2334, 0.4747], ["O", "4e", 0.2415, 0.7374, 0.4746], ["O", "4e", 0.3012, 0.0036, 0.2523]], "relaxed_in": "r²SCAN+U (U = 2.5 eV on Fe)", "starting_structure": "a calculated one from the Alexandria database"}, "ground_state": {"method": "r²SCAN+U", "program": "dft", "energy_above_hull_meV_per_atom": 0, "band_gap_eV": 2.58, "magnetic_order": "antiferromagnetic"}, "notes_on_the_results": {"notes": ["With 2% less and more volume (steps of 0.02 in ln V), and the shape and atoms relaxed, in the same magnetic order, the pressure changes by +3.56 and −3.26 GPa, which is a bulk modulus of 171 GPa. Each 1% of volume changes a by 0.30%, b by 0.35% and c by 0.33%, and the angles too.", "The r²SCAN+U gap changes by +1 meV when squeezed and by −9 meV when stretched. Those make no single slope. The squeezed side alone gives a dE/d ln V of −0.03 eV and the stretched side −0.46, and neither counts as a result.", "The least direct gap changes by +1 meV when squeezed and by −10 meV when stretched. Those make no single slope. The squeezed side alone gives a dE/d ln V of −0.06 eV and the stretched side −0.50, and neither counts as a result.", "The integral of the spin density's size, which is 0.49 μB per atom, changes by −0.09% when squeezed and by +0.09% when stretched, so d ln m/d ln V is 0.04.", "Its elastic constants didn't settle whether the structure is mechanically stable, and these results are for it with its symmetry kept."]}, "run_times": {"this_property": ["r²SCAN+U relaxation in a fixed cell, 9 runs (40 atoms, 80 k-points, spin-polarised): from 67 s (1 step) to 2.1 min (5 steps) on 16 vCPUs (AMD EPYC), summing to 15 min.", "r²SCAN+U single point with band energies, 3 runs (40 atoms, 80 k-points, spin-polarised): from 58 s (bands at 36 k-points) to 66 s (bands at 35 k-points) on 16 vCPUs (AMD EPYC), summing to 3.1 min.", "Together these used 4.8 vCPU-hours."]}}